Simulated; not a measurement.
{"formula": "CsBiO2", "space_group": "C2/c", "property": "effective masses", "method": {"name": "r²SCAN without spin–orbit coupling or phonons, as the bare bands' conductivity masses, averaged over each edge's carriers at 300 K", "program": "The DFT code and BoltzTraP2 26.3.1", "known_error": "In our tests against HSE06 with spin–orbit coupling, r²SCAN's mean masses were 8% off for the electrons of 12 semiconductors and 13% off for the holes of nine, which were mostly too light."}, "notes": ["A carrier's mass is the harmonic mean over directions.", "The distance to the next band is the least at one k-point, among the states within 0.1 eV of the edge.", "Spin–orbit coupling on its heavy atoms can change the masses markedly.", "Coordinates of k are in the reciprocal axes of the conventional cell."], "values": {"electron_mass_mₑ": 1.1, "electron_masses_by_direction_mₑ": {"along b": 0.9, "at 6° from c": 0.92, "at 6° from the normal to the bc plane": 1.6}, "electron_density_of_states_mass_mₑ": 1.7, "effective_density_of_conduction_states_at_300_K_per_cm3": 5.4e+19, "conduction_bottom_at": "near k = (0.09, 1, 0.09)", "distance_to_the_next_conduction_band_eV": 0.7, "hole_mass_mₑ": 2.9, "hole_masses_by_direction_mₑ": {"at 16° from c": 1.3, "along b": 5.5, "at 16° from the normal to the bc plane": 12}, "hole_density_of_states_mass_mₑ": 4.2, "effective_density_of_valence_states_at_300_K_per_cm3": 2.2e+20, "valence_top_at": "zone-boundary point k = (0, 1, 0)", "distance_to_the_next_valence_band_eV": 0.56}, "structure": {"cell": {"a": 8.308, "b": 9.403, "c": 5.976, "beta": 122.69}, "sites": [["Cs", "4e", 0, 0.1417, 0.25], ["Bi", "4e", 0, 0.5869, 0.25], ["O", "8f", 0.1752, 0.4469, 0.208]], "relaxed_in": "r²SCAN", "starting_structure": "a calculated one from the Materials Project"}, "ground_state": {"method": "r²SCAN", "program": "dft", "energy_above_hull_meV_per_atom": 0, "magnetic_order": "none"}, "notes_on_the_results": {"notes": ["The remaining notes are on the crystal's structure and ground state.", "Without spin–orbit coupling, a wide gap in r²SCAN of an oxide of Bi is typically within about 10% of the measured edge of absorption."]}, "run_times": {"this_property": ["r²SCAN single point with band energies, 2 runs (8 atoms, 48 k-points): 7 s (bands at 1 k-point) and 11 s (bands at 76 k-points) on 4 vCPUs (AMD EPYC).", "r²SCAN single point with band energies, 4 runs (8 atoms, 48 k-points): from 8 s (bands at 247 k-points) to 12 s (bands at 320 k-points) on 16 vCPUs (AMD EPYC), summing to 40 s.", "BoltzTraP2, band interpolation and Boltzmann transport (8 atoms, 2 bands, 570 irreducible k-points): 6 s on 4 vCPUs (AMD EPYC).", "Together these used 12 vCPU-minutes."]}}